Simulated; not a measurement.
{"title": "Co-reactant's ligand exchange, on hydroxylated hexagonal La₂O₃(0001), with 10.0 OH per nm²: first Ta(NMe₂)₅ binds at O–H and loses NMe₂ as HNMe₂; and in this step H₂O replaces the grafted group's NMe₂ with OH, releasing HNMe₂", "sort": "co-reactant's ligand exchange", "process": "Steps of this sort occur in a co-reactant's half-cycle of atomic layer deposition. These molecules and this surface are one of many combinations that were calculated for comparison, and need not be a working process.", "equation": "O–Ta(NMe₂)₄* + H₂O → O–Ta(NMe₂)₃(OH)* + HNMe₂", "notation": "A star marks what is bound to the surface. The atoms before a grafted atom count the surface's hydrogens that its ligands have taken, and it may be bonded to more. NMe₂ is dimethylamido.", "surface": "hydroxylated hexagonal La₂O₃(0001), with 10.0 OH per nm², carrying the product of O–H* + Ta(NMe₂)₅ → O–Ta(NMe₂)₄* + HNMe₂. Its Ta atom is bonded to one O of the face's own", "molecules": ["Ta(NMe₂)₅, pentakis(dimethylamido)tantalum (PDMAT)", "H₂O, water", "HNMe₂, dimethylamine"], "series": [{"series": "on several surfaces: first Ta(NMe₂)₅ binds at X–H and loses NMe₂ as HNMe₂; and in this step H₂O replaces the grafted group's NMe₂ with OH, releasing HNMe₂", "what_changes": "the surface", "here": "hydroxylated hexagonal La₂O₃(0001), with 10.0 OH per nm²"}, {"series": "on hydroxylated hexagonal La₂O₃(0001), with 10.0 OH per nm²: first TaL₅ binds at O–H and loses L as HL; and in this step H₂O replaces the grafted group's L with OH, releasing HL", "what_changes": "the ligand L", "here": "NMe₂"}], "method": {"slab": "The slab was cut from the bulk crystal, with 2 layers of five planes, of which the lowest is held. Water was split on it, at places that were sought with the learned potential PET-MAD and ranked in r²SCAN+rVV10. Its top layer is an oxyhydroxide, with one OH in twelve buried. Its back is bare and relaxed. The cell has r²SCAN+rVV10's own lattice constants. The ending has many forms. This is the lowest that a search found in this cell, and an adsorbate may bring about a lower one. For this record DFT relaxed all but the 45 held atoms of the slab's 144 (La₃₆TaC₈H₃₅N₄O₆₀), in a periodic cell of 11.79 by 11.79 Å at 120° (1.20 nm²) that is 30 Å high.", "dft": "Plane-wave PAW DFT in our DFT code, with a cutoff of 540 eV (around which the plane waves fade out), the Γ point alone, Gaussian smearing of 0.01 eV and a dipole correction. Each gas is one molecule in a box, at the same cutoff. Structures were converged on r²SCAN+rVV10's own forces, to 0.03 eV/Å unless a doubt says otherwise, by our optimiser, in which a learned potential only chooses the next point. Each energy is then a single point with a search for lower electronic states, magnetic ones included. The values in HSE06-D3(BJ), rev-vdW-DF2, RPBE and ωB97M-V are such single points on r²SCAN+rVV10's structures, and not those methods' own minima or saddles. RPBE has no dispersion term, so can put a state that dispersion binds, as it does a large adsorbed molecule, far too high.", "search": "Paths were searched with the potential PET-MAD (PET-MAD-S 1.6, learned from r²SCAN without spin), with D3(BJ) added. From 12 choices of reacting atoms it relaxed 204 poses with the bonds half made, tried to climb from 32 of them to saddles, and drove the bonds from 20 other starts, and found 32 paths, repeats included. The choices were of these sorts: at the grafted Ta, with the molecule's hydrogen going straight to the NMe₂; at the grafted Ta, with the molecule's proton passed on by an OH bonded to three La; at the grafted Ta, with the molecule's proton passed on by an OH bonded to two La. A second learned potential made 164 further searches for saddles and relaxed 200 poses of the adsorbed gas. 7 of the lowest paths were then tried in DFT. The record gives one that runs downhill from the gas if there is one, and otherwise the lowest, preferring those without side reactions. Each saddle has a negative curvature in DFT, and was followed down on both sides. A lower path, or another reaction altogether, may exist. Any barrier between the gas and the path's start wasn't searched for in DFT.", "zero_point_terms": "They are harmonic, from the vibrations of 17 atoms at and around the reacting bonds, with all the others held. Each is for r²SCAN+rVV10's own states, and needn't suit a method whose value is between others.", "warnings": "The optimiser's points go through the program's interface for dynamics, which can warn of a trajectory's energy whenever the search jumps to an unrelated structure. A real change of electronic state at a given structure shows against its single point, and is then listed as a doubt."}, "known_errors": ["This sort of step missed our check against measurements. Against 4 measured apparent activation energies, of silanes with silica's OH and of water with Al–CH₃, with zero-point terms added, r²SCAN+rVV10 was off by 0.27 eV on average (31% of their mean size), and too low in 2. On the same structures the error was 0.26 eV (30%) in HSE06-D3(BJ), 0.28 eV (33%) in rev-vdW-DF2, 0.48 eV (56%) in RPBE. Of 5 differences over 0.3 eV between those cases, r²SCAN+rVV10 had the right sign in 3, and was off by 0.45 eV (55%) on average. One reference was measured in supercritical CO₂, and one is our slope through two measured rates. No barrier of a metal precursor, or on a nitride, was checked. As a rough test of energies, one molecule's ligand exchanges in r²SCAN+rVV10 released this share of a whole cycle's measured heat, which includes the film's condensation: 72% for Al₂O₃.", "In 97 random steps of this kind, searched with one potential, a second search with twice the tries found a path more than 0.1 eV lower, or one with no barrier, in 16, where barriers averaged 0.9 eV. Three slower ones hadn't ended, and neither search can find a mechanism that wasn't among its routes.", "On our structures, mostly of non-metals, VASP's single points repeated 133 of r²SCAN+rVV10's barriers to 0.008 eV on average (1% of their mean size), and 159 reaction energies to 0.012 eV (1%). A finer k-mesh moved such values by under 0.01 eV on average (under 1%), and by 0.17 eV at most.", "Energies are electronic ones, extrapolated to no smearing, with no zero-point, thermal or entropy terms and no spin–orbit coupling. They hold for this slab and coverage, and the slab's size wasn't varied for this case."], "doubts": ["Some of these results are doubtful; see the notes after them."], "reacting_bonds": {"site_and_mechanism": "at the grafted Ta, with the molecule's hydrogen going straight to the NMe₂", "bonds_to_form": ["H146–N119", "Ta108–O145"], "bonds_to_break": ["O145–H146"], "bonds_free_to_break_or_stay": ["Ta108–N119"]}, "outcome": "One saddle was found on the path.", "values": [{"quantity": "barrier", "definition": "The energy of the saddle less that of the adsorbed complex. The path itself starts 0.60 eV above the latter, and no barrier between those two was calculated.", "eV": {"r²SCAN+rVV10": 0.83, "HSE06-D3(BJ)": 0.94, "rev-vdW-DF2": 0.86, "RPBE": 0.88, "ωB97M-V": 0.83}, "agreement": "The slab's 4 methods with dispersion span 0.11 eV, or 13% of r²SCAN+rVV10's value.", "zero_point_term_to_add_eV": {"r²SCAN+rVV10": -0.07}}, {"quantity": "saddle's energy from the gas", "definition": "The energy of the saddle less that of the reactants apart. It's negative where the saddle lies below the gas's level.", "eV": {"r²SCAN+rVV10": -0.05, "HSE06-D3(BJ)": 0.13, "rev-vdW-DF2": 0.08, "RPBE": 0.61, "ωB97M-V": 0.05}, "agreement": "The slab's 4 methods with dispersion disagree on the sign, and span 0.18 eV. RPBE, without dispersion, has the opposite sign to r²SCAN+rVV10.", "zero_point_term_to_add_eV": {"r²SCAN+rVV10": -0.01}}, {"quantity": "reverse barrier", "definition": "The energy of the saddle less that of the path's end.", "eV": {"r²SCAN+rVV10": 0.98, "HSE06-D3(BJ)": 1.1, "rev-vdW-DF2": 1.01, "RPBE": 1.24, "ωB97M-V": 1.02}, "agreement": "The slab's 4 methods with dispersion span 0.12 eV, or 12% of r²SCAN+rVV10's value.", "zero_point_term_to_add_eV": {"r²SCAN+rVV10": -0.12}}, {"quantity": "adsorption energy", "definition": "The energy of the adsorbed complex less that of the reactants apart. It's negative where the gas binds, before it reacts. Only places near the reacting sites were searched.", "eV": {"r²SCAN+rVV10": -0.89, "HSE06-D3(BJ)": -0.81, "rev-vdW-DF2": -0.79, "RPBE": -0.27, "ωB97M-V": -0.78}, "agreement": "The slab's 4 methods with dispersion agree on the sign, and span 0.11 eV, or 12% of r²SCAN+rVV10's value. RPBE, without dispersion, has the same sign as r²SCAN+rVV10.", "zero_point_term_to_add_eV": {"r²SCAN+rVV10": 0.06}}, {"quantity": "reaction energy", "definition": "The energy of the products apart less that of the reactants apart. It's negative where the step releases energy. The surface after was relaxed from this path's end, and may not be in its lowest form.", "eV": {"r²SCAN+rVV10": -0.47, "HSE06-D3(BJ)": -0.37, "rev-vdW-DF2": -0.46, "RPBE": -1.14, "ωB97M-V": -0.43}, "agreement": "The slab's 4 methods with dispersion agree on the sign, and span 0.10 eV, or 21% of r²SCAN+rVV10's value. RPBE, without dispersion, has the same sign as r²SCAN+rVV10.", "zero_point_term_to_add_eV": {"r²SCAN+rVV10": 0.07}}, {"quantity": "reaction energy to the lowest product found", "definition": "The same equation's energy, to the lowest product of a separate search over sites and conformers, which a learned potential proposed and DFT relaxed. No path to that product was calculated. This case's series take this value. Its route or site, before it relaxed: at the grafted Ta, with the molecule's proton passed on by an OH bonded to three La. In it O92 is bonded to H146, La73, La77 and La80; Ta108 is bonded to O101, N137, N110, O145, N128 and O88; O145 is bonded to H147, Ta108, La80 and La76; H146 is bonded to O92.", "eV": {"r²SCAN+rVV10": -1.23, "HSE06-D3(BJ)": -1.11, "rev-vdW-DF2": -1.14, "RPBE": -1.42, "ωB97M-V": -1.19}, "agreement": "The slab's 4 methods with dispersion agree on the sign, and span 0.12 eV, or 10% of r²SCAN+rVV10's value. RPBE, without dispersion, has the same sign as r²SCAN+rVV10."}, {"quantity": "reaction energy before anything leaves", "definition": "The energy of the path's end less that of the reactants apart.", "eV": {"r²SCAN+rVV10": -1.03, "HSE06-D3(BJ)": -0.97, "rev-vdW-DF2": -0.94, "RPBE": -0.63, "ωB97M-V": -0.97}, "agreement": "The slab's 4 methods with dispersion agree on the sign, and span 0.09 eV, or 9% of r²SCAN+rVV10's value. RPBE, without dispersion, has the same sign as r²SCAN+rVV10.", "zero_point_term_to_add_eV": {"r²SCAN+rVV10": 0.12}}, {"quantity": "desorption energy of what leaves", "definition": "The energy of the products apart less that of the path's end. It includes the surface's relaxation afterwards, and no barrier to it was searched for.", "eV": {"r²SCAN+rVV10": 0.56, "HSE06-D3(BJ)": 0.6, "rev-vdW-DF2": 0.47, "RPBE": -0.51, "ωB97M-V": 0.54}, "agreement": "The slab's 4 methods with dispersion agree on the sign, and span 0.13 eV, or 23% of r²SCAN+rVV10's value. RPBE, without dispersion, has the opposite sign to r²SCAN+rVV10.", "zero_point_term_to_add_eV": {"r²SCAN+rVV10": -0.05}}], "rate_constants": {"about": "log₁₀ of rates in s⁻¹ over one saddle at one site, by harmonic transition-state theory. Each takes its method's energies, and r²SCAN+rVV10's quantum vibrations of the atoms that the zero-point terms cover, with those under 50 cm⁻¹ raised to that. The spread is that of the methods with dispersion. It isn't the whole error, since tunnelling, other paths, anharmonic motion and the other atoms' entropy are left out. None is given where a barrier is too low for the theory, or from a molecule that the method binds by under 3kT. They haven't been checked against measurements, and aren't rates of growth or etching.", "tables": [{"of": "From the gas over the saddle. It's for a free site and an ideal gas at 1 Torr, and holds while adsorbed molecules mostly desorb again. None is given where they would mostly fill the site.", "rates": [{"celsius": 100, "log10_per_second": {"r²SCAN+rVV10": null, "HSE06-D3(BJ)": 0.7, "rev-vdW-DF2": 1.4, "RPBE": -5.8, "ωB97M-V": 1.8}}, {"celsius": 200, "log10_per_second": {"r²SCAN+rVV10": 3.0, "HSE06-D3(BJ)": 1.0, "rev-vdW-DF2": 1.6, "RPBE": -4.1, "ωB97M-V": 1.9}, "spread_in_decades": 2.0}, {"celsius": 300, "log10_per_second": {"r²SCAN+rVV10": 2.8, "HSE06-D3(BJ)": 1.2, "rev-vdW-DF2": 1.7, "RPBE": -3.0, "ωB97M-V": 2.0}, "spread_in_decades": 1.6}, {"celsius": 400, "log10_per_second": {"r²SCAN+rVV10": 2.8, "HSE06-D3(BJ)": 1.4, "rev-vdW-DF2": 1.8, "RPBE": -2.2, "ωB97M-V": 2.0}, "spread_in_decades": 1.4}]}, {"of": "From the adsorbed complex over the saddle. The molecule can desorb instead, so this doesn't rank gases by how readily they react.", "rates": [{"celsius": 100, "log10_per_second": {"r²SCAN+rVV10": 2.3, "HSE06-D3(BJ)": 0.9, "rev-vdW-DF2": 2.0, "RPBE": 1.7, "ωB97M-V": 2.4}, "spread_in_decades": 1.5}, {"celsius": 200, "log10_per_second": {"r²SCAN+rVV10": 4.6, "HSE06-D3(BJ)": 3.5, "rev-vdW-DF2": 4.3, "RPBE": 4.1, "ωB97M-V": 4.7}, "spread_in_decades": 1.2}, {"celsius": 300, "log10_per_second": {"r²SCAN+rVV10": 6.0, "HSE06-D3(BJ)": 5.1, "rev-vdW-DF2": 5.8, "RPBE": 5.6, "ωB97M-V": 6.1}, "spread_in_decades": 1.0}, {"celsius": 400, "log10_per_second": {"r²SCAN+rVV10": 7.1, "HSE06-D3(BJ)": 6.3, "rev-vdW-DF2": 6.9, "RPBE": 6.7, "ωB97M-V": 7.1}, "spread_in_decades": 0.8}]}, {"of": "Backwards from the path's end over the saddle. The molecule can desorb instead, so this doesn't rank gases by how readily they react.", "rates": [{"celsius": 100, "log10_per_second": {"r²SCAN+rVV10": 0.4, "HSE06-D3(BJ)": -1.2, "rev-vdW-DF2": 0.0, "RPBE": null, "ωB97M-V": -0.2}, "spread_in_decades": 1.6}, {"celsius": 200, "log10_per_second": {"r²SCAN+rVV10": 2.9, "HSE06-D3(BJ)": 1.6, "rev-vdW-DF2": 2.5, "RPBE": null, "ωB97M-V": 2.4}, "spread_in_decades": 1.3}, {"celsius": 300, "log10_per_second": {"r²SCAN+rVV10": 4.5, "HSE06-D3(BJ)": 3.4, "rev-vdW-DF2": 4.2, "RPBE": null, "ωB97M-V": 4.1}, "spread_in_decades": 1.1}, {"celsius": 400, "log10_per_second": {"r²SCAN+rVV10": 5.6, "HSE06-D3(BJ)": 4.7, "rev-vdW-DF2": 5.3, "RPBE": null, "ωB97M-V": 5.3}, "spread_in_decades": 0.9}]}]}, "states": {"about": "All of these are r²SCAN+rVV10's, unless a key names another method. An atom's number is its place in the cell, and a bonded neighbour is any atom within about 1.3 times the sum of the covalent radii, which at a saddle can be a mere contact. Energies count from the surface before the step, with any arriving gas far away. An imaginary wavenumber is from DFT's curvature along a direction that the optimiser's model gave, so its size is a lower limit. Stiff vibrations are the harmonic ones above 1300 cm⁻¹, of the atoms around the reacting bonds alone. A slab's gap and edges are those of the whole thin slab at its k-points, surface states and underside included, so they aren't the material's own. Where a molecule has no bound empty level, its LUMO is a state of its box. The dipole is the whole cell's, and is positive where its positive end is on top.", "in_order": [{"state": "the surface before the step", "is": "a minimum", "lengths_Å": {"Ta108–N119": 2.12}, "bonded_neighbours_Å": {"Ta108": "O101 1.81, N128 2.02, N137 2.05, N110 2.09, N119 2.12", "N119": "C120 1.45, C118 1.45, Ta108 2.12"}, "bader_charges_e": {"Ta108": 2.7, "N119": -1.23}, "gap_eV": {"r²SCAN+rVV10": 3.35, "HSE06-D3(BJ)": 4.01}, "band_edges_from_the_vacuum_eV": {"r²SCAN+rVV10": {"highest_filled": -4.32, "lowest_empty": -0.97}, "HSE06-D3(BJ)": {"highest_filled": -4.92, "lowest_empty": -0.91}}, "dipole_e_Å": 0.64}, {"state": "the arriving gas", "is": "a molecule of H₂O", "lengths_Å": {"O145–H146": 0.96}, "stiff_vibrations_per_cm": [1642, 3811, 3913], "bonded_neighbours_Å": {"O145": "H146 0.96, H147 0.96", "H146": "O145 0.96"}, "bader_charges_e": {"O145": -1.13, "H146": 0.57}, "homo_lumo_gap_eV": {"r²SCAN+rVV10": 7.22, "HSE06-D3(BJ)": 7.97}}, {"state": "the adsorbed complex", "is": "a minimum off the path, the lowest that was found with the gas whole, which may lie at another site", "energy_eV": -0.89, "lengths_Å": {"O145–H146": 1.05, "O145–La81": 2.81, "H146–O93": 1.47}, "bonded_neighbours_Å": {"La81": "O82 2.30, O72 2.43, O67 2.45, O86 2.45, O90 2.62, O102 2.70, O145 2.81", "O93": "H96 0.97, La74 2.52, La78 2.59", "O145": "H147 0.96, H146 1.05, La81 2.81", "H146": "O145 1.05"}, "bader_charges_e": {"La81": 2.14, "O93": -1.31, "O145": -1.26, "H146": 0.64, "sum over the atoms from the gas": -0.05}, "gap_eV": {"r²SCAN+rVV10": 3.29, "HSE06-D3(BJ)": 3.95}, "dipole_e_Å": 0.63, "other_bonds_since_the_reactants": "La81–O145 formed"}, {"state": "the path's start", "is": "a minimum", "energy_eV": -0.29, "lengths_Å": {"H146–N119": 2.75, "Ta108–O145": 2.64, "O145–H146": 0.96, "Ta108–N119": 2.1}}, {"state": "the saddle", "is": "a saddle", "energy_eV": -0.05, "lengths_Å": {"H146–N119": 1.35, "Ta108–O145": 2.34, "O145–H146": 1.17, "Ta108–N119": 2.29}, "angles_deg": {"O145–H146–N119": 150, "Ta108–N119–H146": 72, "H146–O145–Ta108": 72, "N119–Ta108–O145": 63}, "imaginary_wavenumber_per_cm": 788, "bonded_neighbours_Å": {"Ta108": "O101 1.82, O145 2.34, N128 2.04, N110 2.05, N137 2.11, N119 2.29, H146 2.26", "N119": "H146 1.35, C118 1.46, C120 1.46, Ta108 2.29", "O145": "H147 0.96, H146 1.17, Ta108 2.34", "H146": "O145 1.17, N119 1.35, Ta108 2.26"}, "bader_charges_e": {"Ta108": 2.77, "N119": -1.23, "O145": -1.23, "H146": 0.55}, "gap_eV": {"r²SCAN+rVV10": 3.2, "HSE06-D3(BJ)": 4.08}, "dipole_e_Å": 0.47}, {"state": "the path's end", "is": "a minimum", "energy_eV": -1.03, "lengths_Å": {"H146–N119": 1.02, "Ta108–O145": 1.98, "O145–H146": 1.96, "Ta108–N119": 4.11}, "bonded_neighbours_Å": {"Ta108": "O101 1.81, O145 1.98, N110 2.03, N128 2.05, N137 2.12", "N119": "H146 1.02, C120 1.45, C118 1.46", "O145": "H147 0.96, Ta108 1.98", "H146": "N119 1.02"}, "bader_charges_e": {"Ta108": 2.76, "N119": -1.09, "O145": -1.22, "H146": 0.42}, "gap_eV": {"r²SCAN+rVV10": 3.21, "HSE06-D3(BJ)": 4.2}, "dipole_e_Å": 0.75}, {"state": "the surface after the step", "is": "a minimum", "lengths_Å": {"Ta108–O145": 2.01}, "stiff_vibrations_per_cm": [3820], "bonded_neighbours_Å": {"Ta108": "O101 1.81, O145 2.01, N128 2.03, N110 2.05, N137 2.08", "O145": "H147 0.96, Ta108 2.01"}, "bader_charges_e": {"Ta108": 2.75, "O145": -1.23}, "gap_eV": {"r²SCAN+rVV10": 3.56, "HSE06-D3(BJ)": 4.31}, "band_edges_from_the_vacuum_eV": {"r²SCAN+rVV10": {"highest_filled": -4.69, "lowest_empty": -1.12}, "HSE06-D3(BJ)": {"highest_filled": -5.29, "lowest_empty": -0.98}}, "dipole_e_Å": 0.58}, {"state": "the leaving gas", "is": "a molecule of C₂H₇N", "lengths_Å": {"H146–N119": 1.01}, "bonded_neighbours_Å": {"N119": "H146 1.01, C118 1.45, C120 1.45", "H146": "N119 1.01"}, "bader_charges_e": {"N119": -1.03, "H146": 0.34}, "homo_lumo_gap_eV": {"r²SCAN+rVV10": 5.14, "HSE06-D3(BJ)": 5.59}}]}, "structures": {"about": "Positions in Å of the reacting groups and the atoms that hold them, with the vacuum along +z. The slab is periodic in its plane, so two bonded atoms may be printed a cell apart. The minima and saddles are r²SCAN+rVV10's.", "the path's start": "O101 -1.14 9.71 17.85; Ta108 -1.28 9.92 19.65; N110 0.71 9.87 20.27; C118 -4.17 11.10 19.23; N119 -3.37 10.07 19.86; C120 -4.17 9.42 20.87; H121 -3.57 11.68 18.53; H122 -4.58 11.82 19.96; H123 -5.04 10.68 18.69; H124 -4.50 10.12 21.66; H125 -3.62 8.60 21.33; H126 -5.10 9.00 20.44; N128 -1.41 7.99 20.34; N137 -1.19 12.01 19.87; O145 -1.54 10.25 22.26; H146 -2.43 9.92 22.44; H147 -1.60 11.20 22.37", "the saddle": "O101 -1.25 9.60 17.93; Ta108 -1.42 9.89 19.72; N110 0.51 9.94 20.42; C118 -4.49 11.11 19.25; N119 -3.70 10.06 19.89; C120 -4.57 8.95 20.26; H121 -3.85 11.85 18.78; H122 -5.13 11.64 19.98; H123 -5.17 10.69 18.49; H124 -5.44 9.32 20.83; H125 -4.03 8.25 20.89; H126 -4.97 8.42 19.39; N128 -1.53 7.97 20.39; N137 -1.41 12.01 19.76; O145 -2.29 10.26 21.86; H146 -3.16 10.36 21.09; H147 -2.09 11.11 22.27", "the path's end": "O101 -1.11 9.63 17.90; Ta108 -0.86 9.89 19.68; N110 1.07 9.87 20.27; C118 -5.39 10.55 19.35; N119 -4.91 9.18 19.46; C120 -5.95 8.27 19.92; H121 -4.56 11.20 19.07; H122 -5.83 10.93 20.29; H123 -6.15 10.60 18.56; H124 -6.42 8.59 20.86; H125 -5.53 7.27 20.08; H126 -6.72 8.19 19.15; N128 -0.98 7.93 20.27; N137 -0.88 12.01 19.80; O145 -2.50 10.06 20.78; H146 -4.12 9.18 20.10; H147 -2.76 10.92 21.12"}, "notes_on_the_results": {"doubts": ["The path's start lies 0.60 eV above the adsorbed complex. No path up to it was converged, so a higher saddle may lie there. Or a much easier way may start from that complex.", "In the adsorbed complex, from which the barrier counts, the gas is bonded to La81 and not to the reacting site. It binds there by 0.89 eV in r²SCAN+rVV10, so much of that value may be its release, and not the reaction's own barrier."]}, "run_times": ["search for the lowest product with the learned potential PET-MAD and D3(BJ), 2 runs (147 to 154 atoms): 783 to 1,318 s each on 16 vCPUs (AMD EPYC).", "first guesses at the step's saddles with the learned potential PET-MAD and D3(BJ), 2 runs (147 to 154 atoms): 1,025 s each on 16 vCPUs (AMD EPYC).", "relaxations with a learned potential, and not DFT, 3 runs (137 to 147 atoms): 41 to 45 s each on one shared H100.", "checks of the proposed structures with the learned potential PET-MAD and D3(BJ), 3 runs (147 to 154 atoms): 82 to 501 s each on 8 vCPUs (AMD EPYC, Intel Xeon).", "r²SCAN+rVV10 relaxation in our DFT code, with the learned potential PET-MAD choosing the steps, 15 runs (108 to 147 atoms): 58 to 388 s each on 16 vCPUs (AMD EPYC, Intel Xeon).", "r²SCAN+rVV10 single point in our DFT code, with a search for lower electronic states, 18 runs (108 to 147 atoms): 65 to 352 s each on 16 vCPUs (AMD EPYC, AMD EPYC 9755, Intel Xeon, Intel Xeon 6975P-C).", "r²SCAN+rVV10 relaxation of a molecule in our DFT code, with the learned potential PET-MAD choosing the steps (46 atoms): 52 s on 16 vCPUs (AMD EPYC).", "r²SCAN+rVV10 single point of a molecule in our DFT code, with a search for lower electronic states (46 atoms): 48 s on 16 vCPUs (AMD EPYC).", "search for the step's paths with the learned potential PET-MAD and D3(BJ) (147 atoms): 8,095 s on 16 vCPUs (Intel Xeon).", "searches for saddles and their ends with a learned potential, and not DFT, 3 runs (147 atoms): 22 to 339 s each on one shared H100.", "turning groups about their bonds, with no energies: 4 s on 4 vCPUs (AMD EPYC).", "r²SCAN+rVV10 relaxation of a molecule in our DFT code, with the learned potential PET-MAD choosing the steps, 3 runs (3 to 10 atoms): 12 to 23 s each on 8 vCPUs (AMD EPYC).", "r²SCAN+rVV10 single point of a molecule in our DFT code, with a search for lower electronic states, 3 runs (3 to 10 atoms): 15 to 30 s each on 8 vCPUs (AMD EPYC, Intel Xeon).", "r²SCAN+rVV10 search for saddles and their ends in our DFT code, with the learned potential PET-MAD choosing the steps (147 atoms): 2,896 s on 16 vCPUs (Intel Xeon).", "rev-vdW-DF2 single point in our DFT code, with a search for lower electronic states, 2 runs (137 to 144 atoms): 76 to 139 s each on 16 vCPUs (AMD EPYC, Intel Xeon).", "RPBE single point in our DFT code, with a search for lower electronic states, 2 runs (137 to 144 atoms): 71 to 78 s each on 16 vCPUs (Intel Xeon).", "HSE06-D3(BJ) single point in our DFT code, with a search for lower electronic states, 2 runs (137 to 144 atoms): 17 to 19 s each on one H100.", "ωB97M-V single point in our DFT code, with a search for lower electronic states, 2 runs (137 to 144 atoms): 44 to 54 s each on one H100.", "rev-vdW-DF2 single point of a molecule in our DFT code, with a search for lower electronic states, 2 runs (3 to 10 atoms): 11 to 25 s each on 8 vCPUs (AMD EPYC, Intel Xeon).", "RPBE single point of a molecule in our DFT code, with a search for lower electronic states, 2 runs (3 to 10 atoms): 6 to 14 s each on 8 vCPUs (AMD EPYC, Intel Xeon).", "HSE06-D3(BJ) single point of a molecule in our DFT code, with a search for lower electronic states, 2 runs (3 to 10 atoms): 12 to 56 s each on 8 vCPUs (AMD EPYC, Intel Xeon).", "ωB97M-V single point of a molecule in our DFT code, with a search for lower electronic states, 2 runs (3 to 10 atoms): 34 to 80 s each on 8 vCPUs (AMD EPYC, Intel Xeon).", "rev-vdW-DF2 single points on 4 structures in our DFT code, with a search for lower electronic states (147 atoms): 338 s on 16 vCPUs (Intel Xeon).", "RPBE single points on 4 structures in our DFT code, with a search for lower electronic states (147 atoms): 219 s on 16 vCPUs (AMD EPYC).", "HSE06-D3(BJ) single points on 4 structures in our DFT code, with a search for lower electronic states (147 atoms): 64 s on one H100.", "ωB97M-V single points on 4 structures in our DFT code, with a search for lower electronic states (147 atoms): 210 s on one H100.", "r²SCAN+rVV10 force constants by finite differences in our DFT code, 5 runs (137 to 147 atoms): 431 to 1,606 s each on 16 vCPUs (AMD EPYC, Intel Xeon).", "r²SCAN+rVV10 force constants by finite differences in our DFT code, 2 runs (3 to 10 atoms): 35 to 258 s each on 8 vCPUs (AMD EPYC, Intel Xeon)."]}